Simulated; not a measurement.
{"formula": "Ca3In2Sn3", "space_group": "Cmcm", "property": "relaxed structure and formation energy", "method": {"name": "r²SCAN", "program": "dft", "known_error": "On alloys and other crystals with few anions or none in our tests, it missed measured formation enthalpies by 0.05 eV per atom and volumes by 1.5% on average. Its competing phases and elements may have used any of our builds. Put on one zero, their energies agreed within 0.13 meV per atom in nine of ten, but about one magnetic run in fifty ended in another state."}, "notes": ["A learned potential took the relaxation's first steps, and DFT finished it. No distortion of lower symmetry was looked for, except any that an order of spins or orbitals brings, so the crystal may be unstable against one.", "The values with spin–orbit coupling rest on a further run, with no atom moved. All the others leave it out.", "The hull is built from a list of measured and predicted phases of these elements, in the same method. Most of those were relaxed by a learned potential and then loosely by DFT, which in a few left the potential's cell as it was.", "The states at the Fermi level are averaged over about 0.1 eV.", "A label such as Ca1 counts that element's sites, in the structure's order.", "The formation energy is relative to fcc Ca, tetragonal In and grey Sn.", "Our list of phases has no other structure of this formula, so none was compared.", "r²SCAN puts grey tin, the reference for Sn, about 0.1 eV per atom too far below white tin, the metal (against the real difference in Mehl et al., arXiv:2010.07168). So a metal's formation energy can be about 0.1 eV too high for each Sn atom, as our fit to measured intermetallics also finds, with a wide scatter. That changes its energy above the hull only where elemental Sn is a competing phase."], "values": {"formation_energy_eV_per_atom": -0.546, "energy_above_hull_meV_per_atom": 69, "cohesive_energy_eV_per_atom": 3.15, "band_gap_eV": 0.0, "states_at_fermi_level_per_eV_per_atom": 0.53, "unenhanced_sommerfeld_coefficient_mJ_per_K2_per_mol_of_atoms": 1.24, "density_g_per_cm3": 5.12, "volume_Å3_per_atom": 28.65, "magnetic_order": "none", "formation_energy_with_spin_orbit_eV_per_atom": -0.549, "band_gap_with_spin_orbit_eV": 0.0, "states_at_fermi_level_with_spin_orbit_per_eV_per_atom": 0.52, "dimensions_of_bonding": 3, "is_polar": false, "nearest_neighbours_Å": {"In–Sn": 2.95, "Ca–Sn": 3.27}, "neighbours": {"Ca1": "5 Sn (2 at 3.29, 1 at 3.37 and 2 at 3.59 Å), 4 In at 3.44 Å and 2 Ca at 3.95 Å", "Ca2": "6 Sn (2 at 3.27, 2 at 3.34 and 2 at 3.57 Å), 3 In (2 at 3.37 and 1 at 3.67 Å) and 2 Ca at 3.90 and 3.95 Å [1 more Sn at 4.09 Å]", "In": "4 Sn (1 at 2.95, 2 at 2.96 and 1 at 2.97 Å) and 5 Ca (2 at 3.37, 2 at 3.44 and 1 at 3.67 Å)", "Sn1": "2 In at 2.95 Å (105° apart) and 7 Ca (4 at 3.27, 1 at 3.37 and 2 at 3.59 Å)", "Sn2": "3 In (2 at 2.96 and 1 at 2.97 Å), 1 Sn at 3.20 Å and 5 Ca (1 at 3.29, 2 at 3.34 and 2 at 3.57 Å) [1 more Ca at 4.09 Å]"}, "lowest_mixture_of_other_formulas": [{"formula": "CaIn2", "space_group": "P6_3/mmc", "share_of_atoms": 0.375, "formation_energy_eV_per_atom": -0.594, "structure_is_from": "the Materials Project"}, {"formula": "CaSn2", "space_group": "R-3m", "share_of_atoms": 0.375, "formation_energy_eV_per_atom": -0.548, "structure_is_by_analogy": true}, {"formula": "CaSn", "space_group": "Cmcm", "share_of_atoms": 0.25, "formation_energy_eV_per_atom": -0.75, "structure_is_from": "the Materials Project"}], "energy_above_that_mixture_meV_per_atom": 69}, "structure": {"cell": {"a": 4.727, "b": 12.139, "c": 15.974}, "sites": [["Ca", "4c", 0, 0.1698, 0.25], ["Ca", "8f", 0, 0.4411, 0.1137], ["In", "8f", 0, 0.2569, 0.6037], ["Sn", "4c", 0, 0.8919, 0.25], ["Sn", "8f", 0, 0.1156, 0.0481]], "relaxed_in": "r²SCAN", "before_relaxation": {"source": "a calculated one from the Alexandria database", "space_group": "Cmcm", "cell": {"a": 4.807, "b": 12.052, "c": 16.027}, "sites": [["Ca", "4c", 0, 0.1702, 0.25], ["Ca", "8f", 0, 0.4402, 0.1139], ["In", "8f", 0, 0.2595, 0.6047], ["Sn", "4c", 0, 0.8949, 0.25], ["Sn", "8f", 0, 0.1145, 0.047]]}}, "notes_on_the_results": {"notes": ["Weak moments appear on a coarse mesh of k-points, but not on the finest."]}, "run_times": {"relaxation_and_ground_state": ["The learned potential PET-MAD, first guess at the structure, which DFT may not use (16 atoms): 14 s on 4 vCPUs (AMD EPYC).", "r²SCAN single point, 2 runs (16 atoms): 22 s (96 k-points, light settings) and 32 s (24 k-points, spin-polarised) on 4 vCPUs (AMD EPYC).", "r²SCAN single point, 8 runs (spin-polarised): from 14 s to 79 s (both of those: 16 atoms, 96 k-points, light settings) on 16 vCPUs (AMD EPYC), summing to 5.2 min.", "r²SCAN relaxation (16 atoms, 96 k-points, spin-polarised, 7 steps): 76 s on 16 vCPUs (AMD EPYC).", "r²SCAN single point with band energies (16 atoms, 120 k-points, bands at 112 k-points): 26 s on 16 vCPUs (AMD EPYC).", "r²SCAN single point with density of states (16 atoms, 54 k-points, 432-point k-mesh for the density of states): 26 s on 16 vCPUs (AMD EPYC).", "r²SCAN+SOC single point with density of states (16 atoms, 54 k-points, 432-point k-mesh for the density of states): 65 s on 16 vCPUs (AMD EPYC).", "Together these used 2.3 vCPU-hours."]}}